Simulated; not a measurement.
{"formula": "C2H9AgN2O2", "space_group": "P2_1/c", "property": "Bader charges", "method": {"name": "r²SCAN+rVV10, with Bader's analysis of the density", "program": "our DFT code", "known_error": "In our tests on over 100 crystals, our DFT code's and VASP's mean charges of an element differed by 0.01 e in the median, and by about 0.3 e at most, in perchlorates, where our DFT code's match a calculation with all the electrons."}, "notes": ["Sites are numbered by element in the order of the structure's list, and are given only where an element's atoms differ by 0.05 e or more.", "A Bader charge is not an oxidation state: in a salt it's usually smaller, and in an alloy it also counts how the atoms share the space.", "Our own script averages the atoms' charges, and gives any maximum of the density on a bond between two like atoms of a non-metal or metalloid to those atoms.", "The remaining notes are on the crystal's structure and ground state.", "r²SCAN+rVV10 puts Cu's and Ag's filled d levels too high, so such a compound's gap is typically 0.6 to 1.1 eV too narrow, and can close."], "values": {"mean_charges_e": {"Ag": 0.49, "C": 0.82, "O": -1.29, "N": -1.19, "H": 0.32}, "charges_of_unlike_sites_e": {"C1": 1.71, "C2": -0.07, "H1": 0.46, "H2": 0.46, "H3": 0.45, "H4": 0.43, "H5": 0.45, "H6": 0.08, "H7": 0.47, "H8": 0.02, "H9": 0.04}, "mean_basin_volumes_Å3": {"Ag": 22.9, "C": 7.8, "O": 15.8, "N": 15.5, "H": 4.0}}, "structure": {"cell": {"a": 8.006, "b": 12.323, "c": 5.849, "beta": 107.82}, "sites": [["Ag", "4e", 0.1232, 0.2308, 0.2672], ["C", "4e", 0.314, 0.5985, 0.3736], ["C", "4e", 0.4434, 0.6497, 0.5914], ["O", "4e", 0.1652, 0.5712, 0.3894], ["O", "4e", 0.3566, 0.5878, 0.1844], ["N", "4e", 0.0289, 0.6257, 0.7832], ["N", "4e", 0.2786, 0.0884, 0.309], ["H", "4e", 0.0465, 0.057, 0.7327], ["H", "4e", 0.0883, 0.6183, 0.6511], ["H", "4e", 0.1265, 0.6212, 0.944], ["H", "4e", 0.2239, 0.0382, 0.1665], ["H", "4e", 0.2862, 0.0435, 0.4591], ["H", "4e", 0.4167, 0.737, 0.5874], ["H", "4e", 0.4059, 0.1008, 0.3103], ["H", "4e", 0.4213, 0.1388, 0.9091], ["H", "4e", 0.4279, 0.6175, 0.7573]], "relaxed_in": "r²SCAN+rVV10", "starting_structure": "a calculated one from the Materials Project"}, "ground_state": {"method": "r²SCAN+rVV10", "program": "our DFT code", "energy_above_hull_meV_per_atom": 71, "magnetic_order": "none"}, "run_times": {"this_property": ["Our DFT code, r²SCAN+rVV10 single point with Bader charges (64 atoms, 90 k-points): 25 s on 16 vCPUs (AMD EPYC)."]}}